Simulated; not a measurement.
{"formula": "Ho2Si4CN6", "space_group": "P2_1/c", "property": "Bader charges", "method": {"name": "r²SCAN, with Bader's analysis of the density", "program": "our DFT code", "known_error": "In our tests on ten compounds of lanthanides with 4f in the core, our DFT code's charge on the lanthanide was 0.03 to 0.08 e higher than VASP's, and no other element's differed by more."}, "notes": ["A Bader charge is not an oxidation state: in a salt it's usually smaller, and in an alloy it also counts how the atoms share the space.", "Our own script averages the atoms' charges, and gives any maximum of the density on a bond between two like atoms of a non-metal or metalloid to those atoms.", "The remaining notes are on the crystal's structure and ground state.", "Ho is calculated as trivalent, with its 4f electrons held in the core, so their moment and levels are left out. Its PAW file is pslibrary's, regenerated with an added f projector that was set by agreement with VASP.", "The gap in r²SCAN is usually too narrow, but the 4f levels that are left out, above all Pr's and Tb's, can really lie inside a wide gap, and make the real one narrower still."], "values": {"mean_charges_e": {"Ho": 2.09, "Si": 3.11, "C": -2.95, "N": -2.28}, "mean_basin_volumes_Å3": {"Ho": 14.0, "Si": 3.4, "C": 17.1, "N": 15.3}}, "structure": {"cell": {"a": 5.901, "b": 9.9, "c": 11.839, "beta": 119.6}, "sites": [["Ho", "4e", 0.1552, 0.0877, 0.4175], ["Ho", "4e", 0.1707, 0.0669, 0.9057], ["Si", "4e", 0.1786, 0.2269, 0.6589], ["Si", "4e", 0.2974, 0.7046, 0.8234], ["Si", "4e", 0.3354, 0.7124, 0.5792], ["Si", "4e", 0.4957, 0.521, 0.2502], ["C", "4e", 0.475, 0.7089, 0.247], ["N", "4e", 0.0056, 0.2099, 0.0014], ["N", "4e", 0.021, 0.2388, 0.2466], ["N", "4e", 0.2023, 0.0532, 0.6362], ["N", "4e", 0.2561, 0.5348, 0.7769], ["N", "4e", 0.4409, 0.5445, 0.6009], ["N", "4e", 0.4598, 0.7126, 0.9902]], "relaxed_in": "r²SCAN", "starting_structure": "a calculated one from the Materials Project"}, "ground_state": {"method": "r²SCAN", "program": "our DFT code", "energy_above_hull_meV_per_atom": 0, "magnetic_order_without_4f_moments": "none"}, "run_times": {"this_property": ["Our DFT code, r²SCAN single point with Bader charges (52 atoms, 72 k-points): 58 s on 16 vCPUs (AMD EPYC)."]}}